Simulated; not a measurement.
{"title": "Solution and diffusion of H in amorphous Ta₄N", "host": "amorphous Ta₄N", "guest": "H", "method": "Plane-wave PAW DFT in VASP 6.6.1, as means over periodic cells of 100 to 120 atoms that learned potentials quenched. The learned potential PET-MAD-S 1.6 mapped the guest's sites and hops. r²SCAN chose among them, and relaxed the lowest site and the highest saddle. PBEsol and RPBE are single points on those structures, scaled to their own volumes of the host, and may themselves prefer others. The searches, relaxations and vibrations used 400 eV, the k-point (¼, ¼, ¼), Gaussian smearing of 0.15 eV and, for most elements, cheaper PAW files. The final single points used 500 eV, a shifted 2×2×2 mesh and smearing of 0.1 eV, extrapolated to none, with the files H_GW, N_GW_new, Ta_pv. Atoms were moved without spin. r²SCAN's final run was repeated from starting moments for the glass alone, and for another structure if that or a rough test of its own gained over 0.01 eV. The lower counts, and the other methods have no spin. r²SCAN favours moments, so a few μB in a cell needn't mean that the real glass is magnetic. The potential's own forces on the glass alone were subtracted from it, and we added weak springs against the glass's rearrangements, which it puts too low. Sites and tops were ranked by DFT's single points, less the potential's estimate of their further relaxation, and it also chose the steps of DFT's relaxations. The highest saddle was converged on DFT's forces, has a negative curvature along its mode, and was relaxed to both sides. The energies of the other sites and tops are r²SCAN's single points at structures that the potential relaxed, and so are too high, and can lie over the converged saddle. The chain's neighbours and jumps are all the potential's, and its sample of places is spread evenly over the potential's ranking.", "lab_check": "This sort of case hasn't been checked against measurements. For H in metallic glasses, the same calculation mostly gave barriers that were too high, by 30 to 80%, and too low a D.", "known_errors": "Six cells with H, O or F were repeated in r²SCAN in four ways: on a 3×3×3 mesh, at 600 eV with more exact PAW files, relaxed on the final settings, and in a second program (our DFT code). The activation energy of diffusion moved by at most 0.08 eV or 6%, and the solution energy by at most 0.03 eV or 14% for H, and 0.11 eV or 3% for O and F. The search can err by more. A harder map, from another seed, changed neither energy in three cells with H. In six with O or F it left the solution energy alone, and changed the activation energy by −7 to +3%, or once by −13% through a fall of the glass's own. In three with Cl it moved the solution energy by −0.9 to +0.2 eV (up to 70%), and the activation energy by −8 to +39%. Relaxing four more sites in DFT gave a lower total energy in 2 of 12 cells with O or F, by 8 and 24% of the activation energy, perhaps through falls of the glass's own. No other guest had these tests. They came before a further search, with the guest in each host atom's place, which a cell names if it had it. Between the cells of one glass, the activation energy of diffusion has a standard deviation of about 15%. The solution energy's is 0.06 eV for H in alloys and 0.2 eV in nitrides and carbides (of a typical 0.4 eV), 0.2 to 0.3 eV for N, O and F (about 10%), 0.3 to 0.4 eV for B, C and Cl (35 to 50%), and 0.2, 0.45 and 0.7 eV for He, S and Ar (about 20%). Br's is 0.7 eV, as large as its typical value. A smaller difference between two hosts may be chance.", "the_host": {"cells": "3 periodic cells with no surface, chosen from four or five for a low energy and no strong Bragg peak, though so small a cell can be partly ordered or demixed. Learned potentials quenched them from the melt (NEP89, under 1 GPa, at about 200 K/ps; PET-MAD-S 1.6 at about 300 K/ps), with springs to keep hot anions from pairing. The learned PET-MAD-S 1.6 annealed each briefly and kept whichever of 650 or more local disturbances, swaps of unlike atoms among them, lowered it, and r²SCAN relaxed it to about zero stress, in our DFT code, which also gave its density and modulus. Such a glass can still settle further, and a deposited film can be more porous, less pure or crystalline.", "atoms_in_a_cell": {"N": 20, "Ta": 80}, "density_g_cm3": 15.5, "rough_bulk_modulus_GPa": 220.0}, "definitions": "The guest is one added, neutral atom in a cell of fixed size. No atom is taken out, so a slow reaction with the film could end lower. Its solution energy is that of the lowest site found, over the glass and one atom's share of H₂ gas, in the same method. The activation energy of permeation is that of the highest saddle on the lowest chain of hops found that repeats without end, in whichever direction is easiest, from the same zero, and can be negative. That of diffusion is the difference of the two. Both are for a dilute guest that has found the lowest site, with no pores, surfaces or other guests, and none of the three includes vibrations. A chain restores the glass once in each period, so any easier way that leaves it changed, as by trading places with its atoms, is missed. Sites at which the potential shows that the glass has had a fall of its own aren't used. Where DFT still finds that the glass's moves at the site or the saddle lower it without the guest, that energy counts from the lower glass. The guest's own damage can hide such a fall, and none is taken out of the total energies of the chain and the other places. Vibrations are the guest's own, harmonic, with the host held, and at the saddle the two highest count. All three can be real there, since the unstable mode also moves the host. A zero-point term is to be added to its energy. D can be off by several orders of magnitude, and by most when cold. It's the chain's mean squared jump times the quantum harmonic rate from the lowest site over the highest saddle, with no tunnelling, no other sites filled and no other saddles. Its mean over the cells is geometric. A partial volume comes from the rise in pressure and the host's rough bulk modulus, and so does the estimated change at a relaxed volume, which isn't included in any value. Neighbours are at most 15% farther than the nearest atom, or 28% once each distance is divided by the sum of the two covalent radii. atoms_near gives the x, y and z from the guest, in Å, of the atoms within 3.4 Å. Charges are Bader's.", "means_over_the_cells": {"solution_energy_eV": {"r²SCAN": -0.56, "PBEsol": -0.66, "RPBE": -0.36}, "activation_energy_of_permeation_eV": {"r²SCAN": 0.11, "PBEsol": 0.0, "RPBE": 0.27}, "activation_energy_of_diffusion_eV": {"r²SCAN": 0.68, "PBEsol": 0.67, "RPBE": 0.63}, "zero-point_terms_eV": {"r²SCAN": {"solution_energy": 0.07, "activation_energy_of_permeation": 0.05, "activation_energy_of_diffusion": -0.01}}, "log10_of_D_in_m²_per_s": {"25 °C": {"r²SCAN": -18.2, "PBEsol": -18.0, "RPBE": -17.5, "spread": 0.7}, "100 °C": {"r²SCAN": -15.8, "PBEsol": -15.7, "RPBE": -15.3, "spread": 0.6}, "400 °C": {"r²SCAN": -11.7, "PBEsol": -11.6, "RPBE": -11.4, "spread": 0.3}}, "log10_of_the_ideal_gas's_pressure_in_bar_that_half_fills_the_lowest_site": {"25 °C": {"r²SCAN": -11.5, "PBEsol": -14.9, "RPBE": -4.6, "spread": 10.2}, "100 °C": {"r²SCAN": -7.8, "PBEsol": -10.5, "RPBE": -2.3, "spread": 8.2}, "400 °C": {"r²SCAN": -1.2, "PBEsol": -2.7, "RPBE": 1.8, "spread": 4.5}}}, "methods_agree_on_the_sign_of": {"solution_energy": true, "activation_energy_of_permeation": true}, "methods'_spread_as_a_%_of_the_activation_energy_of_diffusion": 6, "by_cell": {"cell 1": {"search": "On the potential, 403 starts, 100 shakes of the lower sites and 414 rough paths gave sites at 211 places over 1 Å apart, and 64 saddles. No saddles were found to join 5 of the paths that were refined, which count by their highest points.", "solution_energy_eV": {"r²SCAN": -0.61, "PBEsol": -0.71, "RPBE": -0.4}, "activation_energy_of_permeation_eV": {"r²SCAN": 0.09, "PBEsol": 0.0, "RPBE": 0.27}, "activation_energy_of_diffusion_eV": {"r²SCAN": 0.7, "PBEsol": 0.71, "RPBE": 0.66}, "r²SCAN": {"lowest_site": {"neighbours_Å": "Ta 1.96, Ta 2.00, Ta 2.05, Ta 2.06", "charge_e": -0.65, "cell's_moment_μB": {"with_the_guest": 0.0, "glass_alone": 0.0}, "wavenumbers_per_cm": "911, 1164, 1205", "partial_volume_Å³": 1.7, "estimated_change_at_a_relaxed_volume_eV": -0.01, "host's_largest_move_Å": "Ta 0.07", "without_the_guest": "the glass relaxes back", "atoms_near": "Ta 1.34 1.01 1.02; Ta 1.23 -1.18 -1.05; Ta -0.97 -1.54 0.94; Ta -1.13 1.69 -0.32; Ta -2.11 -0.76 -1.89; Ta -0.93 0.77 2.76; Ta 1.84 1.49 -2.15; Ta -3.23 0.12 0.66"}, "highest_saddle": {"neighbours_Å": "Ta 1.83, Ta 1.92, Ta 1.95", "charge_e": -0.6, "cell's_moment_μB": {"with_the_guest": 0.0, "glass_alone": 0.0}, "wavenumbers_per_cm": "452i, 1252, 1891", "partial_volume_Å³": 2.1, "estimated_change_at_a_relaxed_volume_eV": -0.01, "host's_largest_move_Å": "Ta 0.22", "without_the_guest": "the glass relaxes back", "atoms_near": "Ta -1.21 0.64 1.21; Ta 0.11 -1.09 -1.58; Ta 1.70 0.58 0.76; N 1.80 0.34 -1.33; Ta 0.59 2.14 -1.44; N -2.49 0.85 -0.42; Ta 1.11 -2.58 0.81; Ta -2.94 -1.26 -0.53; Ta -1.83 -1.94 1.93"}, "total_energies_over_the_lowest_site's_on_the_searches'_settings_eV": {"an_even_sample_of_the_places": [["4 Ta", 0.15], ["4 Ta", 0.37], ["4 Ta", 0.33], ["4 Ta", 0.41], ["4 Ta", 0.51], ["4 Ta", 0.57], ["4 Ta", 0.62], ["4 Ta", 0.7], ["4 Ta", 0.76], ["4 Ta", 1.12]], "one_period_of_the_chain": [{"from": "4 Ta", "site_eV": 0.41, "jump_Å": 2.1, "through": "3 Ta", "converged_saddle_eV": 0.66}, {"from": "1 N, 3 Ta", "site_eV": 0.34, "jump_Å": 0.8, "through": "4 Ta", "top_eV": 0.31}, {"from": "3 Ta", "site_eV": 0.28, "jump_Å": 0.9, "through": "4 Ta", "top_eV": 0.32}, {"from": "4 Ta", "site_eV": 0.33, "jump_Å": 0.8, "through": "5 Ta", "top_eV": 0.4}, {"from": "4 Ta", "site_eV": 0.41, "jump_Å": 1.1, "through": "6 Ta", "top_eV": 0.51}, {"from": "5 Ta", "site_eV": 0.43, "jump_Å": 0.9, "through": "5 Ta", "top_eV": 0.46}, {"from": "4 Ta", "site_eV": 0.52, "jump_Å": 0.8, "through": "4 Ta", "top_eV": 0.5}, {"from": "4 Ta", "site_eV": 0.38, "jump_Å": 0.9, "through": "5 Ta", "top_eV": 0.42}, {"from": "4 Ta", "site_eV": 0.37, "jump_Å": 1.1, "through": "3 Ta", "top_eV": 0.44}, {"from": "3 Ta", "site_eV": 0.36, "jump_Å": 1.3, "through": "6 Ta", "top_eV": 0.32}, {"from": "4 Ta", "site_eV": 0.14, "jump_Å": 1.7, "through": "3 Ta", "top_eV": 0.48}, {"from": "4 Ta", "site_eV": 0.23, "jump_Å": 2.6, "through": "5 Ta", "rough_path's_top_eV": 0.33}, {"from": "4 Ta", "site_eV": 0.07, "jump_Å": 1.1, "through": "3 Ta", "top_eV": 0.14}, {"from": "4 Ta", "site_eV": 0.01, "jump_Å": 0.9, "through": "4 Ta", "top_eV": 0.23}, {"from": "4 Ta", "site_eV": 0.26, "jump_Å": 1.1, "through": "3 Ta", "top_eV": 0.46}, {"from": "4 Ta", "site_eV": 0.34, "jump_Å": 1.2, "through": "4 Ta", "top_eV": 0.52}, {"from": "4 Ta", "site_eV": 0.32, "jump_Å": 1.4, "through": "3 Ta", "top_eV": 0.49}, {"from": "5 Ta", "site_eV": 0.19, "jump_Å": 2.0, "through": "3 Ta", "top_eV": 0.45}, {"from": "3 Ta", "site_eV": 0.26, "jump_Å": 1.1, "through": "5 Ta", "top_eV": 0.47}, {"from": "4 Ta", "site_eV": 0.46, "jump_Å": 0.9, "through": "4 Ta", "top_eV": 0.52}, {"from": "4 Ta", "site_eV": 0.42, "jump_Å": 1.5, "through": "3 Ta", "top_eV": 0.55}, {"from": "4 Ta", "site_eV": 0.25, "jump_Å": 1.2, "through": "4 Ta", "top_eV": 0.46}, {"from": "3 Ta", "site_eV": 0.33, "jump_Å": 0.9, "through": "3 Ta", "top_eV": 0.33}, {"from": "3 Ta", "site_eV": 0.35, "jump_Å": 1.4, "through": "3 Ta", "top_eV": 0.5}, {"from": "4 Ta", "site_eV": 0.33, "jump_Å": 0.9, "through": "4 Ta", "top_eV": 0.47}]}}}, "cell 2": {"search": "On the potential, 408 starts, 100 shakes of the lower sites and 942 rough paths gave sites at 222 places over 1 Å apart, and 113 saddles. No saddles were found to join 11 of the paths that were refined, which count by their highest points.", "solution_energy_eV": {"r²SCAN": -0.6, "PBEsol": -0.68, "RPBE": -0.4}, "activation_energy_of_permeation_eV": {"r²SCAN": 0.13, "PBEsol": 0.0, "RPBE": 0.29}, "activation_energy_of_diffusion_eV": {"r²SCAN": 0.73, "PBEsol": 0.69, "RPBE": 0.69}, "r²SCAN": {"lowest_site": {"neighbours_Å": "Ta 1.92, Ta 1.99, Ta 2.00", "charge_e": -0.59, "cell's_moment_μB": {"with_the_guest": 0.0, "glass_alone": 0.0}, "wavenumbers_per_cm": "864, 1180, 1286", "partial_volume_Å³": 1.8, "estimated_change_at_a_relaxed_volume_eV": -0.01, "host's_largest_move_Å": "Ta 0.06", "without_the_guest": "the glass relaxes back", "atoms_near": "Ta -0.81 -1.49 -0.90; Ta 1.36 0.75 -1.25; Ta 1.08 -0.99 1.35; N 1.09 -1.39 -2.03; Ta -2.50 0.14 1.14; Ta 1.60 1.96 1.57; Ta 2.32 -2.41 -0.53"}, "highest_saddle": {"neighbours_Å": "Ta 1.79, Ta 1.92, Ta 1.98, N 2.04", "charge_e": -0.64, "cell's_moment_μB": {"with_the_guest": 0.0, "glass_alone": 0.0}, "wavenumbers_per_cm": "567i, 1182, 2004", "partial_volume_Å³": 2.3, "estimated_change_at_a_relaxed_volume_eV": -0.01, "host's_largest_move_Å": "Ta 0.09", "without_the_guest": "the glass relaxes back", "atoms_near": "Ta -0.76 0.31 -1.59; Ta -1.31 -0.61 1.26; Ta 1.89 -0.37 0.44; N 0.50 0.22 1.97; Ta 0.07 2.11 0.91; Ta 1.77 1.59 -1.46; Ta 0.60 -2.78 -0.49; N -1.39 -2.81 0.30; Ta 1.20 -1.15 -2.86; Ta -2.01 -2.14 -1.64"}, "total_energies_over_the_lowest_site's_on_the_searches'_settings_eV": {"an_even_sample_of_the_places": [["3 Ta", 0.32], ["3 Ta", 0.43], ["4 Ta", 0.42], ["3 Ta", 0.42], ["4 Ta", 0.35], ["4 Ta", 0.66], ["1 N, 3 Ta", 0.63], ["1 N, 3 Ta", 0.83], ["4 Ta", 0.6], ["4 Ta", 0.93]], "one_period_of_the_chain": [{"from": "3 Ta", "site_eV": 0.16, "jump_Å": 2.3, "through": "1 N, 4 Ta", "converged_saddle_eV": 0.73}, {"from": "4 Ta", "site_eV": 0.34, "jump_Å": 1.0, "through": "4 Ta", "top_eV": 0.57}, {"from": "4 Ta", "site_eV": 0.53, "jump_Å": 0.9, "through": "5 Ta", "top_eV": 0.55}, {"from": "4 Ta", "site_eV": 0.47, "jump_Å": 1.4, "through": "4 Ta", "top_eV": 0.61}, {"from": "4 Ta", "site_eV": 0.16, "jump_Å": 2.2, "through": "2 Ta", "rough_path's_top_eV": 0.38}, {"from": "4 Ta", "site_eV": 0.19, "jump_Å": 1.5, "through": "3 Ta", "top_eV": 0.3}, {"from": "3 Ta", "site_eV": 0.04, "jump_Å": 1.0, "through": "3 Ta", "top_eV": 0.3}, {"from": "3 Ta", "site_eV": 0.24, "jump_Å": 1.1, "through": "4 Ta", "top_eV": 0.34}, {"from": "3 Ta", "site_eV": 0.23, "jump_Å": 1.6, "through": "3 Ta", "top_eV": 0.58}, {"from": "5 Ta", "site_eV": 0.27, "jump_Å": 1.0, "through": "5 Ta", "top_eV": 0.46}, {"from": "4 Ta", "site_eV": 0.4, "jump_Å": 1.0, "through": "4 Ta", "top_eV": 0.47}, {"from": "4 Ta", "site_eV": 0.3, "jump_Å": 0.9, "through": "3 Ta", "top_eV": 0.46}, {"from": "3 Ta", "site_eV": 0.43, "jump_Å": 2.3, "through": "3 Ta", "top_eV": 0.72}, {"from": "3 Ta", "site_eV": 0.17, "jump_Å": 0.5, "through": "4 Ta", "top_eV": 0.14}]}}}, "cell 3": {"search": "On the potential, 394 starts, 100 shakes of the lower sites and 620 rough paths gave sites at 210 places over 1 Å apart, and 107 saddles. No saddles were found to join 3 of the paths that were refined, which count by their highest points. Of its 275 minima, 1 wasn't used, as the glass there had made a move that, on the potential, also lowers it without the guest.", "solution_energy_eV": {"r²SCAN": -0.48, "PBEsol": -0.59, "RPBE": -0.29}, "activation_energy_of_permeation_eV": {"r²SCAN": 0.12, "PBEsol": 0.0, "RPBE": 0.26}, "activation_energy_of_diffusion_eV": {"r²SCAN": 0.6, "PBEsol": 0.59, "RPBE": 0.55}, "r²SCAN": {"lowest_site": {"neighbours_Å": "Ta 1.95, Ta 1.98, Ta 2.06, Ta 2.09", "charge_e": -0.66, "cell's_moment_μB": {"with_the_guest": 0.0, "glass_alone": 0.0}, "wavenumbers_per_cm": "724, 1221, 1287", "partial_volume_Å³": 2.3, "estimated_change_at_a_relaxed_volume_eV": -0.01, "host's_largest_move_Å": "Ta 0.11", "without_the_guest": "the glass relaxes back", "atoms_near": "Ta -0.58 -0.98 -1.58; Ta 0.92 -1.52 0.87; Ta -1.10 1.74 0.18; Ta 1.54 1.33 -0.44; Ta -2.63 -1.07 0.52; Ta 0.04 1.27 -3.01; Ta -0.78 0.78 3.08; Ta 1.16 2.39 2.00"}, "highest_saddle": {"neighbours_Å": "Ta 1.89, Ta 1.90, Ta 1.92", "charge_e": -0.62, "cell's_moment_μB": {"with_the_guest": 0.0, "glass_alone": 0.0}, "wavenumbers_per_cm": "615i, 1196, 1704", "partial_volume_Å³": 3.2, "estimated_change_at_a_relaxed_volume_eV": -0.02, "host's_largest_move_Å": "Ta 0.16", "without_the_guest": "the glass relaxes back", "atoms_near": "Ta -0.70 1.70 -0.42; Ta -0.22 -1.27 1.39; Ta 1.46 -0.94 -0.81; Ta 0.68 1.41 1.99; Ta -2.57 -0.02 0.65; Ta -0.24 0.53 -2.85; Ta -0.91 -2.32 -1.57; N 1.35 2.73 0.31; Ta 2.35 -0.97 2.15"}, "total_energies_over_the_lowest_site's_on_the_searches'_settings_eV": {"an_even_sample_of_the_places": [["4 Ta", 0.22], ["4 Ta", 0.33], ["4 Ta", 0.33], ["5 Ta", 0.35], ["4 Ta", 0.38], ["4 Ta", 0.48], ["5 Ta", 0.6], ["4 Ta", 0.58], ["3 Ta", 0.9], ["4 Ta", 1.0]], "one_period_of_the_chain": [{"from": "4 Ta", "site_eV": 0.44, "jump_Å": 1.5, "through": "3 Ta", "converged_saddle_eV": 0.6}, {"from": "4 Ta", "site_eV": 0.3, "jump_Å": 0.7, "saddle": "none on the potential"}, {"from": "4 Ta", "site_eV": 0.22, "jump_Å": 1.2, "through": "3 Ta", "top_eV": 0.31}, {"from": "4 Ta", "site_eV": 0.12, "jump_Å": 1.6, "through": "3 Ta", "top_eV": 0.35}, {"from": "4 Ta", "site_eV": 0.03, "jump_Å": 1.3, "through": "3 Ta", "top_eV": 0.36}, {"from": "4 Ta", "site_eV": 0.17, "jump_Å": 1.6, "through": "3 Ta", "top_eV": 0.53}, {"from": "5 Ta", "site_eV": 0.36, "jump_Å": 1.1, "through": "6 Ta", "top_eV": 0.42}, {"from": "3 Ta", "site_eV": 0.39, "jump_Å": 1.6, "through": "3 Ta", "top_eV": 0.53}, {"from": "4 Ta", "site_eV": 0.18, "jump_Å": 0.9, "through": "5 Ta", "top_eV": 0.32}, {"from": "4 Ta", "site_eV": 0.26, "jump_Å": 1.1, "through": "4 Ta", "top_eV": 0.34}, {"from": "5 Ta", "site_eV": 0.06, "jump_Å": 1.5, "through": "3 Ta", "top_eV": 0.51}, {"from": "4 Ta", "site_eV": 0.25, "jump_Å": 1.3, "through": "3 Ta", "top_eV": 0.57}, {"from": "4 Ta", "site_eV": 0.34, "jump_Å": 1.0, "through": "5 Ta", "top_eV": 0.5}, {"from": "4 Ta", "site_eV": 0.38, "jump_Å": 1.4, "through": "3 Ta", "top_eV": 0.61}, {"from": "4 Ta", "site_eV": 0.41, "jump_Å": 1.3, "through": "4 Ta", "top_eV": 0.52}, {"from": "4 Ta", "site_eV": 0.43, "jump_Å": 1.0, "through": "5 Ta", "top_eV": 0.45}, {"from": "5 Ta", "site_eV": 0.32, "jump_Å": 1.3, "through": "3 Ta", "top_eV": 0.48}, {"from": "4 Ta", "site_eV": 0.25, "jump_Å": 1.4, "through": "3 Ta", "top_eV": 0.49}, {"from": "4 Ta", "site_eV": 0.27, "jump_Å": 1.4, "through": "3 Ta", "top_eV": 0.57}, {"from": "4 Ta", "site_eV": 0.3, "jump_Å": 1.3, "through": "3 Ta", "top_eV": 0.54}, {"from": "4 Ta", "site_eV": 0.29, "jump_Å": 1.4, "through": "3 Ta", "top_eV": 0.6}, {"from": "5 Ta", "site_eV": 0.27, "jump_Å": 1.8, "through": "3 Ta", "top_eV": 0.56}, {"from": "4 Ta", "site_eV": 0.07, "jump_Å": 1.0, "through": "4 Ta", "top_eV": 0.27}, {"from": "4 Ta", "site_eV": 0.26, "jump_Å": 1.4, "through": "3 Ta", "top_eV": 0.61}, {"from": "4 Ta", "site_eV": 0.53, "jump_Å": 0.7, "through": "5 Ta", "top_eV": 0.49}, {"from": "4 Ta", "site_eV": 0.45, "jump_Å": 1.0, "through": "5 Ta", "top_eV": 0.53}]}}}}, "run_times": ["r²SCAN relaxation of the glass alone, in VASP, 3 runs (100 atoms): 364 to 427 s each on 16 vCPUs (AMD EPYC).", "a map of the guest's sites and hops on the learned potential PET-MAD-S 1.6, 3 runs (101 atoms): 2,402 to 4,006 s each on 32 vCPUs (AMD EPYC, Intel Xeon).", "r²SCAN single points, relaxations and vibrations at the guest's sites, in VASP, 3 runs (101 atoms): 896 to 3,674 s each on 32 vCPUs (AMD EPYC, Intel Xeon).", "final r²SCAN single point without spin, in VASP, 9 runs (100 to 101 atoms): 934 to 1,589 s each on 32 vCPUs (AMD EPYC, Intel Xeon).", "final r²SCAN single point with spin, in VASP, 3 runs (100 atoms): 2,151 to 3,252 s each on 32 vCPUs (AMD EPYC, Intel Xeon).", "r²SCAN single points with and without spin, in VASP, 6 runs (101 atoms): 354 to 692 s each on 16 vCPUs (AMD EPYC, Intel Xeon).", "final PBEsol single point without spin, in VASP, 9 runs (100 to 101 atoms): 294 to 818 s each on 32 vCPUs (AMD EPYC, Intel Xeon).", "final RPBE single point without spin, in VASP, 9 runs (100 to 101 atoms): 461 to 612 s each on 32 vCPUs (AMD EPYC).", "r²SCAN relaxation of the glass with its guest taken out, in VASP, 6 runs (100 atoms): 282 to 444 s each on 16 vCPUs (AMD EPYC, Intel Xeon).", "r²SCAN single points, saddles and vibrations along the guest's chains of hops, in VASP, 3 runs (101 atoms): 4,203 to 4,900 s each on 32 vCPUs (AMD EPYC).", "r²SCAN single points of the guest's gas or crystal, in VASP (2 atoms): 302 s on 16 vCPUs (AMD EPYC).", "PBEsol single points of the guest's gas or crystal, in VASP (2 atoms): 202 s on 16 vCPUs (AMD EPYC).", "RPBE single points of the guest's gas or crystal, in VASP (2 atoms): 217 s on 16 vCPUs (AMD EPYC)."]}